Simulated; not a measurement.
{"formula": "La2Co2Cu", "space_group": "Immm", "property": "orbital make-up of the electronic states", "method": {"name": "r²SCAN, with Löwdin's projections of the states", "program": "our DFT code", "known_error": "In our tests on 61 crystals, our DFT code and VASP agreed within 0.05 eV on a centre and 1 point on a share nine times in ten, but another choice of orbitals often changes a share by 10 to 60% of itself, and typically moves a centre by 0.1 eV, or by 0.3 for an early metal's d and 0.7 for a metal's p."}, "notes": ["Our DFT code projects the states on free atoms' orbitals, made orthogonal by Löwdin's method, and our own script averages over energy, so counts and shares are approximate.", "A shell's centre is the mean energy of the middle 80% of its filled states, over all its element's atoms, and its marks are the means around their 10% and 90% points. Its count includes its share of the bonds, so a formally empty shell has one too.", "Energies are from the Fermi level, and states are counted down to −12 eV, or −17 for La 5d. A shell may have gaps between its marks, so its centre is a mean and needn't be a level. Weight in a distant band can pull a mark far out, and the centre too.", "Densities of states are of both spins, and are converged to about 5%, except beside narrow peaks and in dips. Those at the Fermi level are averaged over about 0.1 eV, so beside a steep edge they take in its tail.", "The rest of the states lies in shells that aren't named, such as most elements' outer s, or in no orbital, as between the atoms. Most metals' empty p shells aren't projected on, so their neighbours' counts and shares take in part of that weight.", "The d shell of La is wide enough to take in part of the neighbours' states, so its weight in the filled states and at the Fermi level can be too high.", "The f shell of La is empty in the free atom, so its count is mixed in from other states, and its weight in the filled states and at the Fermi level depends much on the projection.", "The remaining notes are on the crystal's structure and ground state.", "r²SCAN puts the magnetic metals Cr, Fe and Co too low in energy beside many of their compounds, so one that has been made can seem unstable, most of all where that element is among its competing phases.", "r²SCAN can give a metal moments that are too large, or that the real one lacks, and can choose the wrong order."], "caution": "The crystal's structure or ground state is in some doubt; see the notes after the results.", "structure": {"cell": {"a": 4.557, "b": 4.802, "c": 9.137}, "sites": [["La", "4i", 0, 0, 0.3106], ["Co", "4g", 0, 0.2503, 0], ["Cu", "2b", 0, 0.5, 0.5]], "relaxed_in": "r²SCAN", "starting_structure": "a guess, made by putting other elements into a known structure and scaling its cell"}, "values": {"filled_shells": {"La 5d": {"electrons_per_atom": 2.5, "centre_eV": -2.11, "lower_mark_eV": -4.3, "upper_mark_eV": -0.4}, "La 4f": {"electrons_per_atom": 0.2, "centre_eV": -1.56, "lower_mark_eV": -3.6, "upper_mark_eV": -0.3}, "Co 3d": {"electrons_per_atom": 7.8, "centre_eV": -1.98, "lower_mark_eV": -3.5, "upper_mark_eV": -0.7}, "Cu 3d": {"electrons_per_atom": 9.7, "centre_eV": -3.37, "lower_mark_eV": -3.8, "upper_mark_eV": -2.3}}, "states_at_the_fermi_level_per_eV_per_atom": 0.58, "mean_states_per_eV_per_atom_in_ranges_from_the_fermi_level": {"−1.5 to 0 eV": 1.15, "−0.3 to 0 eV": 0.63, "0 to 0.3 eV": 0.73, "0 to 1.5 eV": 1.06}, "shares_at_the_fermi_level_percent": {"La 5d": 42, "Co 3d": 30, "La 4f": 5, "Cu 3d": 2, "the rest": 21}, "states_at_the_fermi_level_per_eV_per_atom_of_its_element": {"La 5d": 0.6, "La 4f": 0.078, "Co 3d": 0.44, "Cu 3d": 0.06}}, "ground_state": {"method": "r²SCAN", "program": "our DFT code", "energy_above_hull_meV_per_atom": 87, "magnetic_order": "antiferromagnetic"}, "notes_on_the_results": {"notes": ["Within 1.5 eV of the Fermi level the density of states, per eV and atom and averaged over about 0.1 eV, is highest (1.74) at −0.70 eV. Within 1.5 eV of the Fermi level it is lowest (0.56) at −0.05 eV.", "The remaining notes are on the crystal's structure and ground state.", "The crystal's relaxation moved far from the starting structure."]}, "run_times": {"this_property": ["Our DFT code, r²SCAN single point with density of states (10 atoms, 256 k-points, 1,680-point k-mesh for the density of states, spin-polarised): 52 s on 16 vCPUs (AMD EPYC)."]}}